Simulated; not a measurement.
{"formula": "C16H10Br2F4N2", "space_group": "P-1", "property": "refractive index and optical absorption", "method": {"name": "r²SCAN+rVV10 by independent particles, moved to HSE06's gap, without excitons, local fields, phonons or spin–orbit coupling", "program": "dft", "known_error": "In our tests on three crystals of molecules or rare-gas atoms the refractive index was 6 to 9% too high, partly because their relaxed cells are denser than the measured ones."}, "notes": ["Local fields, which are strong in a molecule or a molecular ion, would lower the index most along its bonds, and can halve the birefringence.", "The onsets rest on HSE06's gap, which is too narrow in such crystals, and leave out excitons, which lower a real edge and so take back much of that error, or reverse it. In our two tests, that gap lay 0.3 and 0.4 eV above the measured edge of absorption.", "Coordinates of k are in the reciprocal axes of the conventional cell.", "The remaining notes are on the crystal's structure and ground state.", "In a crystal of molecules, the gap in r²SCAN+rVV10 was typically 35 to 45% narrower than by G₀W₀ in our tests."], "values": {"refractive_index_at_long_wavelengths": 1.78, "electronic_permittivity": 3.18, "refractive_index_at_589_nm": 1.84, "refractive_index_at_589_nm_by_polarisation": {"nearly perpendicular to the bc plane": 1.64, "at 5° from b": 1.82, "nearly perpendicular to the ab plane": 2.03}, "birefringence_at_long_wavelengths": 0.341, "birefringence_at_589_nm": 0.388, "abbe_number": 21, "onset_of_direct_absorption_at_1_per_μm_eV": 3.89, "onset_above_band_gap_eV": 0.09, "onset_of_direct_absorption_at_10_per_μm_eV": 4.29, "direct_absorption_at_589_nm_per_μm": 0, "efficiency_of_an_ideal_solar_cell_0.5_μm_thick_by_direct_absorption_percent": 0.1}, "structure": {"cell": {"a": 6.856, "b": 10.642, "c": 11.742, "alpha": 104.42, "beta": 103.59, "gamma": 101.66}, "sites": [["C", "2i", 0.098, 0.133, 0.329], ["C", "2i", 0.1141, 0.0678, 0.2147], ["C", "2i", 0.1512, 0.0815, 0.4263], ["C", "2i", 0.185, 0.9529, 0.1982], ["C", "2i", 0.2249, 0.9677, 0.4103], ["C", "2i", 0.2437, 0.9029, 0.2962], ["C", "2i", 0.2964, 0.4935, 0.6808], ["C", "2i", 0.3071, 0.5852, 0.6151], ["C", "2i", 0.3264, 0.7804, 0.2825], ["C", "2i", 0.329, 0.6913, 0.0693], ["C", "2i", 0.3414, 0.5363, 0.8075], ["C", "2i", 0.3624, 0.7216, 0.6799], ["C", "2i", 0.3602, 0.1871, 0.9216], ["C", "2i", 0.4001, 0.6727, 0.8719], ["C", "2i", 0.378, 0.1577, 0.8062], ["C", "2i", 0.4068, 0.7649, 0.8068], ["H", "2i", 0.0479, 0.2245, 0.342], ["H", "2i", 0.0746, 0.1096, 0.1397], ["H", "2i", 0.1367, 0.1308, 0.5151], ["H", "2i", 0.1974, 0.9038, 0.1083], ["H", "2i", 0.1718, 0.6247, 0.0327], ["H", "2i", 0.2028, 0.6863, 0.257], ["H", "2i", 0.2343, 0.155, 0.957], ["H", "2i", 0.2697, 0.9292, 0.4869], ["H", "2i", 0.2709, 0.089, 0.7202], ["H", "2i", 0.4392, 0.788, 0.3686], ["N", "2i", 0.4282, 0.7652, 0.1858], ["N", "2i", 0.4544, 0.7198, 1.0017], ["Br", "2i", 0.1359, 0.4033, 0.148], ["Br", "2i", 0.2422, 0.5247, 0.4419], ["F", "2i", 0.2431, 0.361, 0.6226], ["F", "2i", 0.33, 0.4462, 0.8681], ["F", "2i", 0.369, 0.8139, 0.6208], ["F", "2i", 0.4519, 0.8963, 0.8671]], "relaxed_in": "r²SCAN+rVV10", "starting_structure": "a measured one from the Crystallography Open Database"}, "ground_state": {"method": "r²SCAN+rVV10", "program": "dft", "energy_above_hull_meV_per_atom": 338, "magnetic_order": "none"}, "notes_on_the_results": {"notes": ["Every transition is moved up by 0.78 eV, which makes the least direct gap 3.89 eV, as in HSE06. The band gap in HSE06 is 3.80 eV, and without phonons nothing is absorbed between the two.", "The transition across r²SCAN+rVV10's least direct gap, at a point near k = (0, −0.21, 0.23), is weak: its Kane energy 2|p|²/m is 0.19 eV, as a mean over polarisations. The first transition at that point whose mean Kane energy is 1 eV or more lies 0.97 eV higher.", "Some polarisation reaches 1 per μm at 3.89 eV, and at 4.15 eV all of them do, a spread of 0.26 eV. The first polarisation lies at 28° from c and the last at 16° from a, 73° apart.", "Up to 11 eV, the mean ε₂, smoothed by 0.1 eV, has 5 peaks, of which the lowest in energy and the most prominent are 0.82 at 4.3 eV, 4.2 at 5.1 eV, 5.8 at 6.1 eV and 1.7 at 7.3 eV."]}, "run_times": {"this_property": ["HSE06 single point with band energies (68 atoms, 12 k-points, bands at 7 k-points): 96 s on 32 vCPUs (Intel Xeon).", "r²SCAN+rVV10 single point with independent-particle optics (68 atoms, 24 k-points, 304 bands, k·p interpolation between the k-points): 1.7 min on 16 vCPUs (Intel Xeon).", "r²SCAN+rVV10 single point with independent-particle optics (68 atoms, 24 k-points, 1 k-point for the optics, 99 empty bands): 45 s on 16 vCPUs (Intel Xeon).", "Together these used 90 vCPU-minutes."]}}